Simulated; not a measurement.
{"formula": "C17H16INO2", "space_group": "P2_1", "property": "effective masses", "method": {"name": "r²SCAN+rVV10 without spin–orbit coupling or phonons, as the bare bands' conductivity masses, averaged over each edge's carriers at 300 K", "program": "The DFT code and BoltzTraP2 26.3.1"}, "notes": ["A carrier's mass is the harmonic mean over directions.", "The distance to the next band is the least at one k-point, among the states within 0.1 eV of the edge.", "A density-of-states mass gives the effective density of states at 300 K, and can lie under the conductivity mass where a band isn't parabolic.", "Spin–orbit coupling on its heavy atoms can change the masses markedly.", "Values are capped at 50 mₑ. A heavier mass is only rough, and the interpolation's noise can make it far too light.", "Coordinates of k are in the reciprocal axes of the conventional cell.", "The remaining notes are on the crystal's structure and ground state.", "In a crystal of molecules, the gap in r²SCAN+rVV10 was typically 35 to 45% narrower than by G₀W₀ in our tests."], "values": {"electron_mass_mₑ": 5.0, "electron_masses_by_direction_mₑ": {"along b": 1.9, "along a": 13, "normal to the ab plane": "over 50"}, "electron_density_of_states_mass_mₑ": 6.5, "effective_density_of_conduction_states_at_300_K_per_cm3": 4.2e+20, "conduction_bottom_at": "near k = (0, 0.4, 0.46)", "distance_to_the_next_conduction_band_eV": 0.0, "hole_mass_mₑ": 12, "hole_masses_by_direction_mₑ": {"along b": 4.1, "at 19° from [101]": "over 50", "at 20° from [10−1]": "over 50"}, "hole_density_of_states_mass_mₑ": 8.1, "effective_density_of_valence_states_at_300_K_per_cm3": 5.8e+20, "valence_top_at": "zone-boundary point k = (0, 0, 0.5)", "distance_to_the_next_valence_band_eV": 0.02}, "structure": {"cell": {"a": 8.594, "b": 5.096, "c": 17.852, "beta": 102.1}, "sites": [["C", "2a", 0.0078, 0, 0.3473], ["C", "2a", 0.0091, 0.3715, 0.1692], ["C", "2a", 0.0671, 0.6459, 0.8252], ["C", "2a", 0.1155, 0.4189, 0.1165], ["C", "2a", 0.1233, 0.2489, 0.0556], ["C", "2a", 0.1734, 0.5964, 0.7706], ["C", "2a", 0.1775, 0.0289, 0.5115], ["C", "2a", 0.1872, 0.8228, 0.4612], ["C", "2a", 0.2164, 0.6376, 0.1275], ["C", "2a", 0.2316, 0.2913, 0.0092], ["C", "2a", 0.2841, 0.0428, 0.5815], ["C", "2a", 0.3286, 0.4711, 0.8097], ["C", "2a", 0.3018, 0.6277, 0.4827], ["C", "2a", 0.325, 0.6797, 0.081], ["C", "2a", 0.3339, 0.5065, 0.022], ["C", "2a", 0.401, 0.852, 0.601], ["C", "2a", 0.4099, 0.6425, 0.5523], ["H", "2a", -0.0034, 0.5311, 0.2081], ["H", "2a", 0.0533, 0.4802, 0.8617], ["H", "2a", 0.0433, 0.0828, 0.0439], ["H", "2a", 0.0589, 0.6131, 0.3691], ["H", "2a", 0.0872, 0.1781, 0.4959], ["H", "2a", 0.1927, 0.7751, 0.74], ["H", "2a", 0.2106, 0.7748, 0.1734], ["H", "2a", 0.2355, 0.1552, 0.9629], ["H", "2a", 0.2753, 0.2026, 0.6203], ["H", "2a", 0.3063, 0.2956, 0.8411], ["H", "2a", 0.3063, 0.4641, 0.4445], ["H", "2a", 0.3996, 0.4159, 0.7682], ["H", "2a", 0.3969, 0.6115, 0.8498], ["H", "2a", 0.4015, 0.8502, 0.0908], ["H", "2a", 0.4185, 0.541, 0.9857], ["H", "2a", 0.5002, 0.4921, 0.5674], ["O", "2a", 0.0302, 0.2329, 0.3608], ["O", "2a", 0.0967, 0.4033, 0.7138], ["N", "2a", 0.0809, 0.7978, 0.3903], ["I", "2a", 0.4294, 0.3924, 0.296]], "relaxed_in": "r²SCAN+rVV10", "starting_structure": "a measured one from the Crystallography Open Database"}, "ground_state": {"method": "r²SCAN+rVV10", "program": "dft", "energy_above_hull_meV_per_atom": 209, "magnetic_order": "none"}, "notes_on_the_results": {"notes": ["Electrons, whose edge lies at a point near k = (0, 0.4, 0.46): 1.93 mₑ along b, 12.9 along a and 910 normal to the ab plane, with a harmonic mean of 5.03. Their density-of-states mass, with all bands and valleys, is 6.54 mₑ. At the edge's own wavevector, the next band lies 0.12 eV higher. Among the states within 0.1 eV of the edge, that vertical distance falls to zero.", "Holes, whose edge lies at the zone-boundary point k = (0, 0, 0.5): 4.11 mₑ along b, 340 at 19° from [101] and 570 at 20° from [10−1], with a harmonic mean of 12.1. Their density-of-states mass, with all bands and valleys, is 8.14 mₑ. At the edge's own wavevector, the next band lies 0.05 eV lower. Among the states within 0.1 eV of the edge, that vertical distance falls to about 0.02 eV.", "The interpolation failed our checks on a uniform k-mesh of 80 points, so these masses are from one of 216, with any finer points near the band edges.", "The remaining notes are on the crystal's structure and ground state.", "Its volume ends 6% smaller than in the measured structure from which it began. The calculation leaves out thermal and zero-point expansion."], "on_the_method": {"known_error": "We have no test on crystals of molecules or on bands as narrow as its electrons' and holes', whose masses depend strongly on the functional, and whose real carriers often hop as small polarons."}}, "run_times": {"this_property": ["r²SCAN+rVV10 single point with band energies, 13 runs (74 atoms, 12 k-points): from 21 s (bands at 1 k-point) to 9.9 min (bands at 320 k-points) on 16 vCPUs, summing to 41 min.", "BoltzTraP2, band interpolation and Boltzmann transport (74 atoms, 6 bands, 277 irreducible k-points): 3 s on 4 vCPUs (Intel Xeon).", "BoltzTraP2, band interpolation and Boltzmann transport (74 atoms, 6 bands, 1,605 irreducible k-points): 57 s on 32 vCPUs (AMD EPYC).", "Together these used 11 vCPU-hours."]}}